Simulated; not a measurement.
{"formula": "Rb2NaCeF8", "space_group": "I-4m2", "property": "relaxed structure and formation energy", "method": {"name": "r²SCAN", "program": "dft", "known_error": "On oxides and halides in our tests, it missed measured formation enthalpies by 0.07 eV per atom and volumes by 1% on average. Its competing phases and elements may have used any of our builds. Put on one zero, their energies agreed within 0.13 meV per atom in nine of ten, but about one magnetic run in fifty ended in another state."}, "notes": ["A learned potential took the relaxation's first steps, and DFT finished it. No distortion of lower symmetry was looked for, except any that an order of spins or orbitals brings, so the crystal may be unstable against one.", "The hull is built from a list of measured and predicted phases of these elements, in the same method. Most of those were relaxed by a learned potential and then loosely by DFT, which in a few left the potential's cell as it was.", "A label such as Rb1 counts that element's sites, in the structure's order.", "The formation energy is relative to bcc Rb, bcc Na, fcc Ce and F₂ molecules.", "Our list of phases has no other structure of this formula, so none was compared.", "r²SCAN leaves the 4f electron of trivalent Ce at the Fermi level, which can make an insulator a metal. A partly filled 4f shell has several states in r²SCAN, and a calculation can end in one that is up to 0.1 eV per atom above the lowest.", "By the formula's charges, its anions' p bands have holes, which r²SCAN tends to spread too far. A real crystal would probably trap those, on single anions or between two, and so have a wider gap.", "r²SCAN can choose the wrong magnetic order, or give one to a crystal that really has none."], "caution": "Some of these results are doubtful; see the notes after them.", "values": {"formation_energy_eV_per_atom": -3.13, "energy_above_hull_meV_per_atom": 98, "cohesive_energy_eV_per_atom": 4.26, "band_gap_eV": 0.07, "gap_is_direct": true, "least_direct_gap_eV": 0.07, "density_g_per_cm3": 3.79, "volume_Å3_per_atom": 17.75, "magnetic_order": "ferromagnetic", "kind_of_order_is_decided_in_this_method": false, "net_moment_μB_per_formula_unit": 1.0, "dimensions_of_bonding": 3, "is_polar": false, "nearest_neighbours_Å": {"Ce–F": 2.27, "Na–F": 2.58, "Rb–F": 2.76}, "neighbours": {"Rb1": "8 F at 2.76 Å [distorted RbF₈ cube]", "Rb2": "8 F at 2.82 Å [distorted RbF₈ cube]", "Na": "8 F at 2.58 Å [distorted NaF₈ cube]", "Ce": "8 F at 2.27 Å [CeF₈ cube]", "F": "1 Ce at 2.27 Å, 1 Na at 2.58 Å and 2 Rb at 2.76 and 2.82 Å"}, "lowest_mixture_of_other_formulas": [{"formula": "Rb2CeF6", "space_group": "C2/c", "share_of_atoms": 0.562, "formation_energy_eV_per_atom": -3.639, "structure_is_by_analogy": true}, {"formula": "Na2CeF6", "space_group": "P321", "share_of_atoms": 0.188, "formation_energy_eV_per_atom": -3.597, "structure_is_from": "the Materials Project"}, {"formula": "RbF3", "space_group": "R-3m", "share_of_atoms": 0.167, "formation_energy_eV_per_atom": -1.562, "structure_is_from": "our own calculations"}, {"formula": "NaF", "space_group": "Fm-3m", "share_of_atoms": 0.083, "formation_energy_eV_per_atom": -2.951, "structure_is_from": "the Materials Project"}], "energy_above_that_mixture_meV_per_atom": 98}, "structure": {"cell": {"a": 6.168, "c": 11.199}, "sites": [["Rb", "2a", 0, 0, 0], ["Rb", "2c", 0, 0.5, 0.25], ["Na", "2b", 0, 0, 0.5], ["Ce", "2d", 0, 0.5, 0.75], ["F", "16j", 0.2011, 0.2741, 0.6343]], "relaxed_in": "r²SCAN", "before_relaxation": {"source": "a calculated one from the Alexandria database", "space_group": "I-4m2", "cell": {"a": 6.204, "c": 11.559}, "sites": [["Rb", "2a", 0, 0, 0], ["Rb", "2c", 0, 0.5, 0.25], ["Na", "2b", 0, 0, 0.5], ["Ce", "2d", 0, 0.5, 0.75], ["F", "16j", 0.2001, 0.2757, 0.6351]]}}, "notes_on_the_results": {"notes": ["No state with opposed spins was obtained to compare with parallel ones, so the kind of order isn't decided.", "A rougher run with slight opposed spins ended close enough in energy to parallel spins that those may not be the lowest, so the kind of order isn't decided.", "Through its 8 F, Na shares edges with 4 Ce. Through its 8 F, Ce shares edges with 4 Na. That count leaves out Rb.", "The band gap is direct, at a point near k = (0.15, 0, 1). Both edges of the gap belong to the minority spin. Here k is in the reciprocal axes of the conventional cell."]}, "run_times": {"relaxation_and_ground_state": ["The learned potential PET-MAD, first guess at the structure, which DFT may not use (12 atoms): 22 s on 4 vCPUs (Intel Xeon).", "r²SCAN single point, 8 runs (12 atoms): from 10 s (5×5×5 k-mesh, light settings) to 65 s (432 k-points) on 4 vCPUs (Intel Xeon), summing to 4.3 min.", "r²SCAN single point, 3 runs (12 atoms, spin-polarised): from 18 s (432 k-points) to 43 s (5×5×5 k-mesh, light settings) on 16 vCPUs (Intel Xeon), summing to 81 s.", "r²SCAN relaxation, 3 runs (12 atoms): from 10 s (200 k-points, 4 steps) to 26 s (200 k-points, spin-polarised, 5 steps) on 16 vCPUs (Intel Xeon), summing to 52 s.", "r²SCAN single point (12 atoms, 5×5×5 k-mesh, spin-polarised, light settings): 65 s on 4 vCPUs (Intel Xeon).", "r²SCAN single point with band energies, 2 runs (12 atoms, 432 k-points, spin-polarised): 22 s (bands at 16 k-points) and 34 s (bands at 113 k-points) on 16 vCPUs (Intel Xeon).", "Together these used 74 vCPU-minutes."]}}